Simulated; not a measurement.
{"material": "amorphous SiO₂/largely crystalline HfO₂ with an oxide layer of 50% Ba and 50% In", "family": "dipole layers between amorphous silica and largely crystalline hafnia", "design": {"dopant": "In", "codopant": "Ba", "share": 50}, "added_cations_1e14_per_cm2": {"Ba": 3.63, "In": 3.63}, "method": "Learned potentials made this structure. NEP89 quenched the two films, and PET-MAD relaxed them, and then, with every mass set to 25 u, melted the middle of the stack at 5000 K, held it at 3200 K for 4.5 ps, cooled it to 1400 K in 9 ps and then to 100 K, and relaxed it. r²SCAN at 500 eV (PAW, Γ point, dipole correction) then relaxed it for up to 12 steps, towards 0.12 eV/Å. Atoms tagged 0 stayed where the potentials put them, and those tagged 2 moved as one body. The undoped stacks' and crystalline oxides' values were calculated beforehand in the DFT code, with the same PAW files. A threshold shift is the vacuum step of a blank, which is the same stack with a layer of HfO₂, less this stack's.", "check_against_measurements": "This method missed its check: for six elements, differences between mean shifts were 0.32 V off, where 0.25 was allowed and predicting no change gives 0.44. That supports a large change's direction, and not its size. The other quantities are unchecked. No measured shift was compared for Ba. No measured shift was compared for In.", "limits": "There is no silicon channel, gate metal or fixed charge, and the layer was put at the interface by hand. The potentials have no explicit long-range electrostatics. PET-MAD's energies favour large dipoles more than r²SCAN's do, so it probably exaggerates differences between layers. The slab's free faces can set its gap. The melt's height is fixed by an assumed volume for each oxide, which the added thickness mostly repeats.", "note": "This is one small glass. Its step scatters from glass to glass by 0.6 to 1.2 V, depending on the layer, so only the mean of many is a prediction. A state's shares are as the DFT code divides it among the atoms, and another division would give other shares.", "zero_of_the_shifts": "The blank only adds HfO₂ to HfO₂, which should shift nothing, yet its vacuum step lies 0.26 ± 0.05 V from that of the stack with no layer, for an unknown cause. So the zero of these shifts is unsure by about that much, and those from the blank were mostly more negative than the measured ones.", "threshold_shift_of_all_cells_V": {"mean": -0.942, "standard_error": 0.076, "cells": 127, "mean_from_the_stack_with_no_layer": -0.672}, "r2SCAN": {"vacuum_step_hafnia_less_silica_eV": -1.257, "slab_gap_eV": 2.605, "highest_filled_state_shares": {"O": 0.94, "Si": 0.05, "Hf": 0.0, "In": 0.0, "Ba": 0.01}, "lowest_empty_state_shares": {"O": 0.52, "Si": 0.03, "Hf": 0.04, "In": 0.35, "Ba": 0.05}, "threshold_shift_V": -0.638, "largest_force_left_eV_per_angstrom": 0.073, "dopants": {"Ba": {"effective_coordination_number": 6.4, "oxygen_bond_angstrom": 2.717, "share_of_its_oxygens_on_Si": 0.57, "share_of_its_oxygens_on_Hf": 0.52}, "In": {"effective_coordination_number": 4.56, "oxygen_bond_angstrom": 2.095, "share_of_its_oxygens_on_Si": 0.24, "share_of_its_oxygens_on_Hf": 0.76}}, "Si_O_Si_bridges": 44, "oxygens_on_one_Si": 8, "O_O_bonds": 0}, "structure_from_the_learned_potentials": {"cell_angstrom": [10.5, 10.5, 29.0], "elements": "O O O O Si Si O Si Si Si Si O O Si O O O O Si O O O Si O O O Si Si O Si Si Si Si O O O O Si O O O Si O Si O O O O Si O O O O O O Si Si O Si O O O O O Si O O O O Si O O Hf O O O O O O O O O O O O O O Hf O Hf O Hf O O Hf O O O O O Hf Hf O Hf O O O O O Hf O Hf Hf Hf O Hf O Hf O Hf O O O O O O Hf Hf Hf O Hf O O O Hf Hf Hf O O O O Hf Hf O O O In O In O O Ba O Ba O O In O In O Ba Ba", "tags": "111001101011111101001001001001000101011101111011100000110100111010100101112111121122211222112212121121212222222112221212121211122212112121121112111111111111111111", "positions_angstrom": [[9.828, 4.223, 12.512], [2.276, 6.001, 16.085], [1.591, 4.605, 13.836], [1.158, 9.436, 7.142], [10.282, 9.322, 7.948], [6.98, 6.224, 12.19], [2.049, 2.174, 12.268], [3.871, 9.848, 6.456], [0.684, 5.101, 12.506], [7.702, 5.45, 6.408], [3.961, 0.173, 9.36], [4.161, 6.907, 10.902], [1.455, 4.959, 11.094], [9.647, 7.772, 13.006], [4.03, 8.824, 12.779], [6.149, 1.97, 10.797], [6.388, 6.367, 6.209], [0.054, 0.898, 11.056], [8.786, 3.986, 8.801], [4.925, 8.612, 6.286], [10.283, 4.585, 9.003], [4.45, 1.598, 8.778], [5.206, 7.167, 6.969], [7.954, 10.363, 10.831], [5.641, 7.363, 8.534], [8.546, 9.056, 5.368], [4.205, 7.256, 12.493], [4.771, 2.083, 7.265], [7.656, 3.997, 5.673], [1.24, 4.294, 9.607], [1.164, 9.407, 5.53], [3.706, 4.853, 7.865], [9.131, 0.048, 5.771], [4.762, 4.997, 9.129], [3.899, 6.18, 6.929], [8.337, 3.646, 10.327], [9.299, 10.493, 7.401], [8.383, 3.564, 11.977], [8.07, 2.268, 12.786], [5.683, 6.761, 13.032], [9.624, 7.906, 7.488], [9.576, 10.1, 10.877], [3.123, 6.575, 13.484], [6.391, 0.444, 11.022], [5.265, 10.052, 10.147], [0.422, 7.996, 5.122], [2.671, 0.416, 10.343], [6.649, 6.272, 10.618], [5.279, 6.403, 9.784], [3.931, 3.467, 7.033], [6.352, 2.299, 7.132], [4.395, 0.877, 6.221], [0.125, 0.099, 5.065], [2.744, 9.601, 5.272], [9.577, 8.129, 14.569], [1.566, 1.516, 10.878], [9.46, 7.758, 5.852], [0.296, 6.658, 12.738], [7.792, 2.586, 6.479], [8.871, 6.288, 5.632], [7.242, 4.672, 12.558], [5.878, 0.16, 12.622], [9.88, 9.129, 12.158], [8.246, 1.367, 5.489], [4.65, 10.101, 13.558], [8.867, 2.793, 7.69], [1.504, 2.7, 9.748], [2.251, 5.004, 8.563], [7.91, 5.144, 8.013], [2.798, 5.447, 14.677], [3.472, 9.816, 8.044], [10.203, 9.368, 9.556], [4.546, 0.794, 19.796], [10.319, 1.86, 15.041], [1.55, 9.477, 23.932], [3.396, 4.311, 18.203], [2.583, 2.096, 16.145], [5.313, 2.138, 15.29], [5.807, 5.907, 20.097], [6.793, 5.978, 23.935], [3.225, 9.395, 20.197], [5.727, 0.646, 17.908], [1.865, 7.726, 22.116], [9.608, 9.482, 23.883], [9.604, 5.986, 23.89], [8.517, 9.378, 20.167], [0.476, 2.296, 19.507], [5.645, 0.729, 23.504], [4.395, 4.236, 21.922], [8.237, 5.982, 22.413], [6.196, 7.713, 18.37], [4.747, 7.696, 19.882], [4.395, 0.729, 21.917], [7.121, 4.231, 22.12], [7.268, 5.938, 18.651], [7.12, 0.73, 22.119], [3.242, 5.947, 20.239], [4.351, 5.989, 23.881], [8.798, 7.373, 18.129], [8.544, 6.046, 20.283], [5.649, 4.23, 23.507], [7.126, 9.622, 18.477], [7.119, 7.731, 22.122], [4.598, 4.198, 19.806], [1.868, 0.729, 22.115], [9.647, 0.73, 21.929], [9.607, 2.48, 23.884], [6.794, 9.481, 23.935], [1.866, 4.233, 22.11], [2.983, 9.478, 22.399], [4.352, 9.481, 23.872], [9.76, 0.728, 19.863], [4.155, 0.757, 16.243], [0.402, 0.728, 23.51], [9.646, 4.233, 21.93], [5.645, 7.73, 23.508], [7.165, 5.885, 16.339], [0.403, 4.229, 23.511], [6.005, 4.279, 18.157], [0.4, 7.727, 23.514], [0.508, 9.743, 19.409], [1.549, 5.975, 23.934], [3.019, 9.531, 16.518], [1.55, 2.482, 23.927], [0.582, 5.957, 19.965], [5.721, 9.58, 20.004], [7.342, 2.562, 18.48], [2.986, 5.98, 22.402], [8.235, 9.48, 22.411], [4.352, 2.481, 23.871], [10.017, 4.196, 19.783], [6.794, 2.48, 23.931], [0.96, 7.669, 18.173], [3.481, 0.646, 14.001], [8.237, 2.48, 22.41], [2.273, 9.247, 18.341], [2.984, 2.482, 22.397], [5.798, 2.427, 19.864], [8.58, 4.27, 18.41], [9.648, 7.727, 21.929], [3.283, 2.53, 20.285], [2.054, 5.928, 18.412], [9.995, 7.712, 19.701], [4.394, 7.729, 21.919], [7.455, 9.277, 16.549], [7.599, 2.81, 16.491], [1.62, 1.711, 14.259], [0.75, 4.354, 18.016], [5.852, 3.976, 16.039], [8.539, 2.528, 20.288], [3.509, 7.564, 18.293], [4.87, 2.914, 12.637], [4.267, 4.763, 14.845], [4.765, 7.56, 16.033], [5.293, 9.818, 15.01], [8.223, 7.144, 12.549], [8.388, 7.563, 16.076], [3.136, 0.778, 18.32], [2.084, 2.639, 18.155], [8.424, 0.79, 18.354], [9.751, 4.098, 15.805], [7.929, 0.761, 14.8]]}, "structure_after_r2SCAN": {"cell_angstrom": [10.5, 10.5, 29.0], "elements": "O O O O Si Si O Si Si Si Si O O Si O O O O Si O O O Si O O O Si Si O Si Si Si Si O O O O Si O O O Si O Si O O O O Si O O O O O O Si Si O Si O O O O O Si O O O O Si O O Hf O O O O O O O O O O O O O O Hf O Hf O Hf O O Hf O O O O O Hf Hf O Hf O O O O O Hf O Hf Hf Hf O Hf O Hf O Hf O O O O O O Hf Hf Hf O Hf O O O Hf Hf Hf O O O O Hf Hf O O O In O In O O Ba O Ba O O In O In O Ba Ba", "tags": "111001101011111101001001001001000101011101111011100000110100111010100101112111121122211222112212121121212222222112221212121211122212112121121112111111111111111111", "positions_angstrom": [[9.882, 4.244, 12.474], [2.519, 5.843, 15.93], [1.669, 4.609, 13.706], [1.158, 9.436, 7.142], [10.282, 9.322, 7.948], [7.086, 6.199, 12.131], [2.098, 2.164, 12.163], [3.871, 9.848, 6.456], [0.775, 5.062, 12.38], [7.702, 5.45, 6.408], [4.013, 0.15, 9.329], [4.223, 6.723, 10.826], [1.566, 4.775, 11.02], [9.824, 7.708, 12.849], [4.119, 8.774, 12.48], [6.278, 1.95, 10.643], [6.388, 6.367, 6.209], [0.116, 0.89, 10.996], [8.786, 3.986, 8.801], [4.925, 8.612, 6.286], [10.3, 4.542, 8.984], [4.45, 1.598, 8.778], [5.206, 7.167, 6.969], [8.053, 10.339, 10.684], [5.641, 7.363, 8.534], [8.546, 9.056, 5.368], [4.3, 7.195, 12.366], [4.771, 2.083, 7.265], [7.656, 3.997, 5.673], [1.262, 4.198, 9.533], [1.164, 9.407, 5.53], [3.706, 4.853, 7.865], [9.131, 0.048, 5.771], [4.847, 4.932, 9.053], [3.899, 6.18, 6.929], [8.354, 3.675, 10.321], [9.299, 10.493, 7.401], [8.441, 3.563, 11.954], [8.183, 2.239, 12.723], [5.798, 6.796, 12.936], [9.624, 7.906, 7.488], [9.656, 10.092, 10.819], [3.249, 6.557, 13.398], [6.506, 0.423, 10.85], [5.366, 10.028, 10.003], [0.422, 7.996, 5.122], [2.751, 0.364, 10.347], [6.753, 6.218, 10.556], [5.374, 6.318, 9.726], [3.931, 3.467, 7.033], [6.352, 2.299, 7.132], [4.395, 0.877, 6.221], [0.125, 0.099, 5.065], [2.744, 9.601, 5.272], [9.941, 7.922, 14.43], [1.629, 1.484, 10.786], [9.46, 7.758, 5.852], [0.448, 6.651, 12.376], [7.792, 2.586, 6.479], [8.871, 6.288, 5.632], [7.298, 4.653, 12.553], [6.024, 0.092, 12.424], [9.926, 9.146, 12.12], [8.246, 1.367, 5.489], [4.788, 9.992, 13.297], [8.867, 2.793, 7.69], [1.546, 2.602, 9.594], [2.251, 5.004, 8.563], [7.91, 5.144, 8.013], [2.961, 5.336, 14.492], [3.472, 9.816, 8.044], [10.302, 9.329, 9.544], [4.811, 0.527, 19.459], [10.439, 1.491, 14.838], [1.834, 9.206, 23.582], [3.65, 4.058, 17.874], [2.739, 1.876, 15.876], [5.448, 1.978, 15.02], [6.08, 5.639, 19.772], [7.077, 5.708, 23.584], [3.497, 9.151, 19.857], [5.965, 0.378, 17.568], [2.149, 7.456, 21.765], [9.892, 9.211, 23.532], [9.888, 5.716, 23.539], [8.78, 9.116, 19.819], [0.709, 2.04, 19.184], [5.929, 0.459, 23.153], [4.679, 3.966, 21.572], [8.521, 5.712, 22.063], [6.466, 7.442, 18.064], [5.012, 7.434, 19.544], [4.679, 0.459, 21.567], [7.405, 3.961, 21.769], [7.524, 5.664, 18.325], [7.404, 0.46, 21.768], [3.528, 5.698, 19.897], [4.635, 5.718, 23.53], [9.057, 7.099, 17.802], [8.818, 5.758, 19.936], [5.933, 3.96, 23.156], [7.375, 9.362, 18.143], [7.403, 7.46, 21.771], [4.863, 3.946, 19.464], [2.152, 0.459, 21.765], [9.931, 0.46, 21.578], [9.891, 2.21, 23.534], [7.078, 9.21, 23.585], [2.15, 3.962, 21.759], [3.267, 9.208, 22.049], [4.636, 9.211, 23.522], [10.001, 0.47, 19.509], [4.341, 0.567, 15.975], [0.686, 0.458, 23.16], [9.93, 3.962, 21.58], [5.929, 7.459, 23.157], [7.404, 5.62, 16.01], [0.687, 3.959, 23.16], [6.251, 4.025, 17.824], [0.684, 7.457, 23.163], [0.766, 9.504, 19.076], [1.833, 5.705, 23.583], [3.198, 9.323, 16.171], [1.834, 2.212, 23.576], [0.843, 5.709, 19.65], [5.997, 9.324, 19.668], [7.58, 2.289, 18.133], [3.27, 5.71, 22.051], [8.519, 9.21, 22.061], [4.636, 2.211, 23.521], [10.258, 3.96, 19.443], [7.078, 2.21, 23.58], [1.206, 7.426, 17.864], [3.62, 0.526, 13.718], [8.521, 2.21, 22.059], [2.51, 9.0, 18.005], [3.268, 2.211, 22.047], [6.052, 2.166, 19.518], [8.828, 3.99, 18.059], [9.932, 7.457, 21.579], [3.54, 2.269, 19.936], [2.311, 5.687, 18.096], [10.264, 7.458, 19.367], [4.678, 7.458, 21.569], [7.588, 8.959, 16.204], [7.786, 2.556, 16.155], [1.732, 1.397, 14.074], [0.992, 4.114, 17.711], [6.093, 3.795, 15.696], [8.783, 2.25, 19.936], [3.767, 7.346, 17.965], [4.859, 2.804, 12.451], [4.412, 4.601, 14.554], [5.053, 7.391, 15.747], [5.444, 9.669, 14.726], [8.347, 7.1, 12.508], [8.626, 7.298, 15.782], [3.394, 0.535, 17.996], [2.322, 2.4, 17.884], [8.669, 0.516, 17.978], [9.935, 3.792, 15.521], [8.055, 0.502, 14.54]]}, "run_times": ["melt and quench of 2 cells with the learned potential PET-MAD, 64 runs (162 atoms): 2,210 to 11,181 s each on 4 vCPUs (AMD EPYC, Intel Xeon).", "r²SCAN relaxation, 127 runs (162 atoms): 112 to 1,257 s each on 16 vCPUs (AMD EPYC, Intel Xeon).", "HSE06 single point, 4 runs (162 atoms): 539 to 985 s each on 16 vCPUs (AMD EPYC, Intel Xeon)."]}